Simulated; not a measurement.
{"formula": "AgHg2GaS4", "space_group": "I-42m", "property": "phonon spectrum", "method": {"name": "harmonic phonons by finite displacements in r²SCAN", "program": "The DFT code for the forces and phonopy 4.13 for the dynamical matrices, with our own scripts for the force constants, their interpolation and the sums", "known_error": "In our tests of r²SCAN on insulators without moments, the highest optical frequency at Γ, without any longitudinal shift, was typically 1.3% from the measured one (91 crystals) and the entropy at 298 K 1.2% (62), with nine in ten within about 6 and 4%, but one soft polar mode was 30% too low. Those tests had phonopy's usual interpolation, and not this one, which hasn't been tested against measurement. It's least sure for the softest sound waves, which it can make too stiff or too soft, and so for the displacements, above all in layers, chains or molecules."}, "notes": ["The force constants are from frozen waves at 4 distinct wavevectors, on a superlattice that is at least 11 Å across.", "The LO–TO splitting is from Born charges and ε∞ found by perturbation theory with r²SCAN.", "The optical frequencies at Γ are without the shift of the longitudinal modes.", "The sums over the modes are given whether or not the crystal survives to each temperature, and leave out anharmonicity and thermal expansion.", "An instability between the calculated wavevectors could be missed, as could a weak one to a uniform strain.", "The Debye temperature is that of a Debye spectrum with the same mean frequency, and can lie far from the usual one, which rests on the sound waves.", "Wavevectors q are in the reciprocal axes of the conventional cell.", "The values leave out spin–orbit coupling.", "The remaining notes are on the crystal's structure and ground state.", "r²SCAN puts Cu's and Ag's filled d levels too high, so such a compound's gap is typically 0.6 to 1.1 eV too narrow, and can close."], "values": {"has_imaginary_modes": false, "highest_frequency_cm-1": 350, "optical_frequencies_at_gamma_cm-1": [24, 24, 27, 52, 52, 56, 117, 117, 134, 197, 228, 228, 236, 236, 247, 263, 290, 321, 330, 332, 332], "highest_longitudinal_frequency_at_gamma_cm-1": 347, "frequencies_at_zone_boundary_cm-1": {"q = (0, 0, 1)": [15, 22, 22, 29, 29, 51, 55, 55, 76, 131, 136, 136, 221, 221, 224, 245, 245, 247, 256, 286, 327, 330, 330, 350], "q = (1/2, 1/2, 0)": [19, 25, 25, 34, 35, 47, 52, 53, 85, 129, 136, 144, 206, 214, 219, 221, 241, 243, 279, 287, 329, 331, 333, 335], "q = (1/2, 0, 1/2)": [26, 28, 31, 33, 39, 46, 58, 66, 85, 122, 126, 138, 200, 225, 229, 236, 251, 254, 274, 276, 323, 327, 341, 341]}, "dispersion_cm-1": {"(ζ, 0, 0)": {"ζ = 0": [0, 0, 0, 24, 27, 27, 51, 55, 56, 117, 127, 134, 197, 228, 236, 236, 247, 263, 265, 290, 321, 330, 332, 347], "ζ = 1/4*": [19, 22, 28, 30, 31, 43, 55, 59, 60, 120, 125, 138, 197, 229, 232, 238, 243, 258, 271, 285, 320, 330, 336, 344], "ζ = 1/2*": [24, 29, 31, 34, 37, 45, 57, 67, 83, 123, 125, 139, 200, 226, 230, 238, 248, 253, 273, 279, 321, 328, 340, 342], "ζ = 3/4*": [19, 29, 30, 33, 34, 50, 52, 62, 81, 131, 132, 135, 207, 223, 235, 237, 244, 257, 258, 284, 326, 326, 334, 346], "ζ = 1": [15, 22, 22, 29, 29, 51, 55, 55, 76, 131, 136, 136, 221, 221, 224, 245, 245, 247, 256, 286, 327, 330, 330, 350]}, "(ζ, ζ, 0)": {"ζ = 0": [0, 0, 0, 24, 27, 27, 51, 55, 56, 117, 127, 134, 197, 228, 236, 236, 247, 263, 265, 290, 321, 330, 332, 347], "ζ = 1/8*": [14, 21, 25, 27, 29, 36, 50, 58, 59, 120, 124, 136, 197, 228, 233, 236, 245, 260, 270, 288, 320, 330, 333, 346], "ζ = 1/4*": [20, 27, 28, 32, 36, 47, 47, 63, 73, 120, 127, 141, 202, 221, 232, 236, 241, 250, 278, 283, 321, 331, 333, 344], "ζ = 3/8*": [21, 24, 28, 34, 38, 46, 49, 59, 82, 125, 134, 144, 210, 211, 222, 229, 242, 243, 280, 285, 324, 333, 334, 338], "ζ = 1/2": [19, 25, 25, 34, 35, 47, 52, 53, 85, 129, 136, 144, 206, 214, 219, 221, 241, 243, 279, 287, 329, 331, 333, 335]}, "(0, 0, ζ)": {"ζ = 0": [0, 0, 0, 24, 24, 27, 51, 51, 56, 117, 117, 143, 225, 228, 228, 236, 236, 247, 263, 290, 330, 332, 332, 347], "ζ = 1/4*": [10, 10, 25, 26, 26, 26, 51, 51, 56, 120, 120, 142, 225, 228, 228, 237, 237, 247, 262, 290, 330, 332, 332, 348], "ζ = 1/2*": [18, 18, 22, 28, 28, 45, 52, 52, 58, 127, 127, 138, 225, 226, 226, 240, 240, 247, 260, 288, 328, 331, 331, 349], "ζ = 3/4*": [18, 21, 21, 29, 29, 50, 54, 54, 70, 133, 133, 133, 223, 223, 224, 243, 243, 247, 257, 287, 327, 330, 330, 349], "ζ = 1": [15, 22, 22, 29, 29, 51, 55, 55, 76, 131, 136, 136, 221, 221, 224, 245, 245, 247, 256, 286, 327, 330, 330, 350]}}, "density_of_states": {"bin_width_cm-1": 20, "percent_of_modes": [1, 20, 11, 3, 3, 0, 11, 2, 0, 0, 5, 11, 9, 4, 4, 0, 13, 4]}, "mean_frequency_cm-1": 169, "mean_frequency_by_element_cm-1": {"Ag": 67, "Hg": 54, "Ga": 177, "S": 249}, "debye_temperature_of_the_mean_frequency_K": 323, "widest_gap_cm-1": 53, "branch_groups": [{"branches": 9, "range_cm-1": [0, 87], "kinetic_energy_percent": {"Hg": 59, "Ag": 28}}, {"branches": 3, "range_cm-1": [117, 144], "kinetic_energy_percent": {"Ga": 52, "S": 24, "Hg": 13, "Ag": 11}}, {"branches": 8, "range_cm-1": [197, 290], "kinetic_energy_percent": {"S": 92}}, {"branches": 4, "range_cm-1": [320, 350], "kinetic_energy_percent": {"S": 81, "Ga": 18}}], "zero_point_energy_meV_per_atom": 31.3, "vibrational_free_energy_meV_per_atom": {"50 K": 29, "100 K": 22, "200 K": -4, "298 K": -40, "600 K": -193, "1000 K": -456}, "vibrational_entropy_J_per_K_mol_atoms": {"50 K": 9.4, "100 K": 18.0, "200 K": 30.9, "298 K": 39.8, "600 K": 56.5, "1000 K": 69.1}, "isochoric_heat_capacity_J_per_K_mol_atoms": {"50 K": 9.7, "100 K": 15.5, "200 K": 21.3, "298 K": 23.1, "600 K": 24.5, "1000 K": 24.8}, "isochoric_specific_heat_at_298_K_J_per_g_K": 0.262, "mean_on_site_force_constant_N_per_m": {"Ag": 43, "Hg": 65, "Ga": 170, "S": 128}, "rms_displacement_along_one_axis_at_298_K_Å": {"Ag": 0.185, "Hg": 0.186, "Ga": 0.113, "S": 0.13}, "rms_displacement_along_one_axis_at_0_K_Å": {"Ag": 0.057, "Hg": 0.049, "Ga": 0.045, "S": 0.054}, "rms_displacement_by_axis_at_298_K_Å": {"Ag": {"c": 0.191, "perpendicular to c": 0.183}, "Hg": {"c": 0.185, "perpendicular to c": 0.187}, "Ga": {"c": 0.109, "perpendicular to c": 0.114}, "S": {"c": 0.131, "perpendicular to c": 0.129}}}, "structure": {"cell": {"a": 5.841, "c": 11.124}, "sites": [["Ag", "2a", 0, 0, 0], ["Hg", "4d", 0, 0.5, 0.25], ["Ga", "2b", 0, 0, 0.5], ["S", "8i", 0.2304, 0.2304, 0.3856]], "relaxed_in": "r²SCAN", "starting_structure": "a calculated one, made by putting other elements into a structure from the Materials Project or the Crystallography Open Database and relaxing it with the learned potential PET-OMat"}, "ground_state": {"method": "r²SCAN", "program": "dft", "energy_above_hull_meV_per_atom": 18, "magnetic_order": "none"}, "notes_on_the_results": {"notes": ["For the interpolation, each force constant, apart from the dipoles' part, which is summed by Ewald's method, is shared among its pair's periodic images, with weights that fall as the seventh power of their distance, and the shares are then adjusted to meet Born and Huang's conditions of rotational invariance and zero stress. That leaves the modes at the superlattice's own wavevectors as they were calculated.", "The zone's boundary is listed only where a wave doubles the cell. The softest mode there has 94% of its kinetic energy on Hg, and moves the atoms mostly along c. Hg moves furthest.", "The dispersion's lines are in the reciprocal axes of the conventional cell, and run from Γ up to the wave that doubles the primitive cell. A point with * is interpolated, which is least sure for the lowest branches, and can make a real mode imaginary, or an imaginary one real. At ζ = 0 the longitudinal modes have their shift for that direction."]}, "run_times": {"this_property": ["r²SCAN single point (8 atoms, 288 k-points): 20 s on 4 vCPUs (AMD EPYC).", "r²SCAN single point, 34 runs: from 13 s (8 atoms, 288 k-points) to 39 s (16 atoms, 144 k-points) on 16 vCPUs (AMD EPYC), summing to 13 min.", "r²SCAN DFPT permittivity and Born charges with their ground state (8 atoms, 200 k-points, further k-points of its own for the field's response): 34 s on 16 vCPUs (AMD EPYC).", "phonopy, phonon spectrum and thermal properties from given force constants (8 atoms): 2 s on 4 vCPUs (AMD EPYC).", "phonopy, phonon spectrum and thermal properties from given force constants (8 atoms): 6 s on 1 vCPU (Intel Xeon).", "phonopy, phonon density of states from given force constants (8 atoms): 2 s on 1 vCPU (Intel Xeon).", "phonopy, phonon dispersion from given force constants (8 atoms): 1 s on 1 vCPU (Intel Xeon).", "Together these used 3.8 vCPU-hours."]}}